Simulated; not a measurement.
{"formula": "VFeGaC", "space_group": "P-3m1", "property": "orbital make-up of the electronic states", "method": {"name": "r²SCAN, with Löwdin's projections of the states", "program": "our DFT code", "known_error": "In our tests on 61 crystals, our DFT code and VASP agreed within 0.05 eV on a centre and 1 point on a share nine times in ten, but another choice of orbitals often changes a share by 10 to 60% of itself, and typically moves a centre by 0.1 eV, or by 0.3 for an early metal's d and 0.7 for a metal's p."}, "notes": ["Our DFT code projects the states on free atoms' orbitals, made orthogonal by Löwdin's method, and our own script averages over energy, so counts and shares are approximate.", "A shell's centre is the mean energy of the middle 80% of its filled states, over all its element's atoms, and its marks are the means around their 10% and 90% points. Its count includes its share of the bonds, so a formally empty shell has one too.", "Energies are from the Fermi level, and states are counted down to −12 eV, or −17 for V 3d, Ga 4s, Ga 4p and C 2p. A shell may have gaps between its marks, so its centre is a mean and needn't be a level. Weight in a distant band can pull a mark far out, and the centre too.", "Densities of states are of both spins, and are converged to about 5%, except beside narrow peaks and in dips. Those at the Fermi level are averaged over about 0.1 eV, so beside a steep edge they take in its tail.", "The rest of the states lies in shells that aren't named, such as most elements' outer s, or in no orbital, as between the atoms. Most metals' empty p shells aren't projected on, so their neighbours' counts and shares take in part of that weight.", "The remaining notes are on the crystal's structure and ground state.", "r²SCAN puts the magnetic metals Cr, Fe and Co too low in energy beside many of their compounds, so one that has been made can seem unstable, most of all where that element is among its competing phases.", "r²SCAN can give a metal moments that are too large, or that the real one lacks, and can choose the wrong order."], "caution": "The crystal's structure or ground state is in some doubt; see the notes after the results.", "values": {"filled_shells": {"V 3d": {"electrons_per_atom": 3.9, "centre_eV": -2.74, "lower_mark_eV": -6.7, "upper_mark_eV": -0.5}, "Fe 3d": {"electrons_per_atom": 6.6, "centre_eV": -2.98, "lower_mark_eV": -5.8, "upper_mark_eV": -0.9}, "Ga 4s": {"electrons_per_atom": 1.2, "centre_eV": -6.9, "lower_mark_eV": -10.1, "upper_mark_eV": -3.2}, "Ga 4p": {"electrons_per_atom": 2.3, "centre_eV": -3.96, "lower_mark_eV": null, "upper_mark_eV": -1.4}, "C 2p": {"electrons_per_atom": 3.3, "centre_eV": -5.22, "lower_mark_eV": -7.2, "upper_mark_eV": -3.1}}, "states_at_the_fermi_level_per_eV_per_atom": 0.4, "mean_states_per_eV_per_atom_in_ranges_from_the_fermi_level": {"−1.5 to 0 eV": 0.52, "−0.3 to 0 eV": 0.45, "0 to 0.3 eV": 0.46, "0 to 1.5 eV": 0.72}, "shares_at_the_fermi_level_percent": {"V 3d": 55, "Fe 3d": 32, "Ga 4p": 6, "C 2p": 4, "Ga 4s": 1, "the rest": 3}, "states_at_the_fermi_level_per_eV_per_atom_of_its_element": {"V 3d": 0.88, "Fe 3d": 0.52, "Ga 4s": 0.013, "Ga 4p": 0.092, "C 2p": 0.057}}, "structure": {"cell": {"a": 2.889, "c": 12.434}, "sites": [["V", "2d", "1/3", "2/3", 0.0896], ["Fe", "2d", "1/3", "2/3", 0.4187], ["Ga", "2d", "1/3", "2/3", 0.742], ["C", "1a", 0, 0, 0], ["C", "1b", 0, 0, 0.5]], "relaxed_in": "r²SCAN", "starting_structure": "a calculated one from the Open Quantum Materials Database"}, "ground_state": {"method": "r²SCAN", "program": "our DFT code", "energy_above_hull_meV_per_atom": 129, "magnetic_order": "antiferromagnetic"}, "notes_on_the_results": {"notes": ["Part of Ga 4p lies far down, among the s bands, which pull its lower mark down to −8.7 eV, so that isn't given as a value.", "Within 1.5 eV of the Fermi level the density of states, per eV and atom and averaged over about 0.1 eV, is highest (1.18) at the upper end of that range. Within 1.5 eV of the Fermi level it is lowest (0.40) at −0.05 eV.", "The remaining notes are on the crystal's structure and ground state.", "In its magnetic order, a distortion shifts atoms by up to 0.03 Å, which is averaged out in the structure that is given."]}, "run_times": {"this_property": ["Our DFT code, r²SCAN single point with density of states (32 atoms, 144 k-points, 966-point k-mesh for the density of states, spin-polarised): 5.7 min on 16 vCPUs (AMD EPYC)."]}}